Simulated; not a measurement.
{"formula": "Hf2InSb3", "space_group": "P-4m2", "property": "relaxed structure and formation energy", "method": {"name": "r²SCAN", "program": "dft", "known_error": "On compounds other than oxides and halides in our tests, it missed measured formation enthalpies by 0.06 eV per atom and volumes by 1.6% on average. Its competing phases and elements may have used any of our builds. Put on one zero, their energies agreed within 0.13 meV per atom in nine of ten, but about one magnetic run in fifty ended in another state."}, "notes": ["A learned potential took the relaxation's first steps, and DFT finished it. No distortion of lower symmetry was looked for, except any that an order of spins or orbitals brings, so the crystal may be unstable against one.", "The values with spin–orbit coupling rest on a further run, with no atom moved. All the others leave it out.", "The hull is built from a list of measured and predicted phases of these elements, in the same method. Most of those were relaxed by a learned potential and then loosely by DFT, which in a few left the potential's cell as it was.", "In our tests the cohesive energies of 22 transition metals missed by 0.4 eV per atom on average, and a compound carries its elements' errors in proportion.", "The states at the Fermi level are averaged over about 0.1 eV.", "A label such as Sb1 counts that element's sites, in the structure's order.", "The formation energy is relative to hcp Hf, tetragonal In and rhombohedral Sb.", "Our list of phases has no other structure of this formula, so none was compared."], "values": {"formation_energy_eV_per_atom": -0.418, "energy_above_hull_meV_per_atom": 81, "cohesive_energy_eV_per_atom": 4.21, "band_gap_eV": 0.0, "states_at_fermi_level_per_eV_per_atom": 0.36, "unenhanced_sommerfeld_coefficient_mJ_per_K2_per_mol_of_atoms": 0.86, "density_g_per_cm3": 9.83, "volume_Å3_per_atom": 23.56, "magnetic_order": "none", "formation_energy_with_spin_orbit_eV_per_atom": -0.422, "band_gap_with_spin_orbit_eV": 0.0, "states_at_fermi_level_with_spin_orbit_per_eV_per_atom": 0.35, "dimensions_of_bonding": 3, "is_polar": false, "nearest_neighbours_Å": {"In–Sb": 2.84, "Hf–Sb": 3.02}, "neighbours": {"Hf": "7 Sb (4 at 3.02, 1 at 3.03 and 2 at 3.09 Å) and 2 In at 3.09 Å", "In": "4 Sb at 2.84 Å and 4 Hf at 3.09 Å", "Sb1": "4 In at 2.84 Å and 4 Hf at 3.09 Å", "Sb2": "5 Hf (4 at 3.02 and 1 at 3.03 Å) and 4 Sb at 3.50 Å"}, "lowest_mixture_of_other_formulas": [{"formula": "HfSb", "space_group": "Cmcm", "share_of_atoms": 0.667, "formation_energy_eV_per_atom": -0.624, "structure_is_from": "the Materials Project"}, {"formula": "InSb", "space_group": "F-43m", "share_of_atoms": 0.333, "formation_energy_eV_per_atom": -0.249, "structure_is_from": "the Materials Project"}], "energy_above_that_mixture_meV_per_atom": 81}, "structure": {"cell": {"a": 4.023, "c": 8.733}, "sites": [["Hf", "2g", 0, 0.5, 0.269], ["In", "1a", 0, 0, 0], ["Sb", "1b", 0.5, 0.5, 0], ["Sb", "2g", 0, 0.5, 0.6163]], "relaxed_in": "r²SCAN", "before_relaxation": {"source": "a calculated one from the Alexandria database", "space_group": "P-4m2", "cell": {"a": 4.052, "c": 8.724}, "sites": [["Hf", "2g", 0, 0.5, 0.2684], ["In", "1a", 0, 0, 0], ["Sb", "1b", 0.5, 0.5, 0], ["Sb", "2g", 0, 0.5, 0.6161]]}}, "notes_on_the_results": {"notes": ["The relaxed crystal is itself among the listed phases, one built by analogy with a form of Hf₂GaSb₃.", "No lower state came from starting with parallel or opposed spins."]}, "run_times": {"relaxation_and_ground_state": ["The learned potential PET-MAD, first guess at the structure, which DFT may not use (6 atoms): 10 s on 4 vCPUs (AMD EPYC).", "r²SCAN single point, 11 runs: from 6 s (6 atoms, 256 k-points, light settings) to 49 s (12 atoms, 108 k-points, spin-polarised, light settings) on 4 vCPUs, summing to 3.4 min.", "r²SCAN single point (12 atoms, 108 k-points, spin-polarised, light settings): 14 s on 16 vCPUs (Intel Xeon).", "r²SCAN relaxation (6 atoms, 294 k-points, 5 steps): 26 s on 4 vCPUs (Intel Xeon).", "r²SCAN single point with band energies (6 atoms, 294 k-points, bands at 160 k-points): 14 s on 4 vCPUs (AMD EPYC).", "r²SCAN single point with density of states (6 atoms, 128 k-points, 1,024-point k-mesh for the density of states): 13 s on 4 vCPUs (AMD EPYC).", "r²SCAN+SOC single point with density of states (6 atoms, 128 k-points, 1,024-point k-mesh for the density of states): 26 s on 16 vCPUs (Intel Xeon).", "Together these used 28 vCPU-minutes."]}}